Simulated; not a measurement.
{"film": "borosilicate glass with four B to 15 Si", "guest": "Sc", "method": "Plane-wave PAW DFT in our DFT code, at Γ, in fixed periodic cells with one added atom of the guest. Many starts were proposed by a learned potential, and r²SCAN found every structure here, with a cutoff of 330 eV, coarse grids and a held total spin. Energies are single points at those structures, with a free spin and the program's search for lower electronic states, in r²SCAN, r²SCAN+rVV10 and PBEsol at 570 eV, and in HSE06 and DD-PBE0 at 510 eV. (The cutoffs are smooth, and the program's warnings quote their upper ends, 10% higher.) Another method may prefer another site, spin or path than r²SCAN's. DD-PBE0 is PBE0 with 1/ε∞ of exact exchange, here 0.47. A full shell with a wide gap was tested for a magnetic state only in r²SCAN. There is no spin–orbit coupling, and no thermal or zero-point term. A cell's highest filled and lowest empty Kohn–Sham levels are given where they lie at the guest, shifted for its images, which can put them outside the gap.", "cells": "The film is modelled by 5 periodic cells, with no surface, which were chosen from 12 for a low energy and a wide gap. Each was built from chosen groups, with no dangling bond, by Wooten, Winer and Weaire's bond switching on our own rough springs, at a chosen 2.12 g/cm³, so its chemistry is assumed, and a deposited film has more defects. The learned potential PET-MAD-S 1.6 then relaxed each, with or without a brief anneal, and kept whichever of 40 or more local disturbances lowered it, and r²SCAN+rVV10 relaxed it to zero stress. This record uses 2 of them.", "check_against_measurements": "We found no measured energy of solution or charge level to check these against. Ten ions' bonds in silica, two silicate glasses and As₂Se₃ were a mean of 3.7% from those in X-ray absorption, and mostly too long, which missed our mark of 3%. The measured ions have compensating charges nearby, which these lack, and six are in a glass of another composition.", "known_errors": "Cells scatter by a median 0.14 eV, and in 10 trials another seed's first search moved the stablest energy by a mean of 0.15 eV (each about 6% of a typical one), and at worst by 0.65 eV. In cells four times as large, 9 energies at charge +1 moved by a mean of 0.02 eV (about 1%), 16 at +2 by 0.10 eV (2%), and 10 at higher charges by 0.25 eV (5%), and at worst by 0.53 eV. About a tenth of charged sites have a potential that is centred away from the guest, and can be further off. VASP's r²SCAN, at the same structures, differed from 21 energies of solution by a mean of 0.04 eV (1.5%). A search twice as hard found a site over 0.1 eV lower for 16 of 81 charges, and ended that much higher for 3. Real films have rarer and deeper sites, and other defects, than a few small cells do, and their density may differ.", "film_alone": {"atoms_in_a_cell": {"Si": 30, "B": 8, "O": 72}, "density_g_per_cm3": 2.11, "r²SCAN_permittivity_at_Γ_as_a_median_of_three_cells": {"static": 3.62, "optical": 2.11}, "gap_at_Γ_eV": {"r²SCAN": 6.36, "r²SCAN+rVV10": 6.22, "PBEsol": 5.68, "HSE06": 7.48, "DD-PBE0": 10.54}}, "definitions": "An energy of solution is that of moving one atom from its own crystal (hcp Sc, relaxed in each semilocal method on a dense mesh), or from the vacuum, to the lowest site found in a cell. Any electrons go to or from the middle of that method's gap. A real contact sets another Fermi level, and each eV higher adds the charge × 1 eV, so a negative energy needn't mean that the metal dissolves. A charge is the whole cell's, and needn't be the guest's oxidation state. Its images are corrected by Kumagai and Oba's scheme. Charges from 0 to +3 were tried. A learned potential relaxed over 100 starts in a cell, in its voids and its bonds, and at each charge r²SCAN relaxed the lowest few and some others. In cell 2 r²SCAN also started from low sites found there for Y. The guest replaces no atom, so a slow reaction with the film could end lower. A charge has values only if r²SCAN leaves no loose electron, hole or spin in the film in at least half of the cells, though the film's own bonds may take up or give a pair of electrons. A level under 0 or over the gap lies in a band. Two of the film's atoms count as bonded up to 0.33 Å over their covalent radii's sum, unless both are Si, Ge, B or P and they share two or more N, O or C neighbours. A bond is listed as broken or made only if their distance also changes by over 0.5 Å, and a metal's contacts with metals, Si or Ge aren't listed.", "stablest_charge_at_mid-gap": {"r²SCAN": "+1", "r²SCAN+rVV10": "+1", "PBEsol": "+1", "HSE06": "+1", "DD-PBE0": "+2"}, "its_mean_energy_of_solution_eV": {"from_its_crystal": {"r²SCAN": -0.58, "r²SCAN+rVV10": -0.73, "PBEsol": -0.46}, "from_the_free_atom": {"r²SCAN": -4.59, "r²SCAN+rVV10": -4.93, "PBEsol": -5.0, "HSE06": -4.32, "DD-PBE0": -4.42}}, "references'_moments_μB": {"the_free_atom": 1.0, "an_atom_of_its_crystal": {"r²SCAN": 0.7, "r²SCAN+rVV10": 0.7, "PBEsol": 0.0}}, "mean_charge_levels_over_the_valence_edge_eV": {"r²SCAN": {"+3/+2": 1.8, "+2/+1": 2.0, "+1/0": 4.27}, "r²SCAN+rVV10": {"+3/+2": 1.83, "+2/+1": 1.99, "+1/0": 4.25}, "PBEsol": {"+3/+1": 1.63, "+1/0": 4.07}, "HSE06": {"+3/+2": 2.55, "+2/+1": 3.05, "+1/0": 5.21}, "DD-PBE0": {"+3/+2": 4.3, "+2/+1": 5.36, "+1/0": 7.07}}, "methods_agree_on": {"the_stablest_charge": false, "the_sign_from_its_crystal": true, "the_sign_from_the_free_atom": true}, "by_charge": {"0": {"mean_from_its_crystal_eV": {"r²SCAN": 0.51, "r²SCAN+rVV10": 0.41, "PBEsol": 0.77}, "mean_from_the_free_atom_eV": {"r²SCAN": -3.5, "r²SCAN+rVV10": -3.79, "PBEsol": -3.77, "HSE06": -2.85, "DD-PBE0": -2.53}, "r²SCAN_lowest_sites": {"cell 1": {"from_its_crystal_eV": 0.57, "film's_bonds_changed": {"broken": {"Si–O": 1, "B–O": 1}, "made": {"Si–B": 1}}, "neighbours_Å": "O 1.93, O 1.95, O 2.27, O 2.80", "guest's_Bader_charge_e": 1.59, "cell's_moment_μB": 1.0, "guest's_Hirshfeld_moment_μB": 0.75, "highest_filled_level": {"over_the_film's_valence_edge_eV": 4.79, "share_on_the_guest": 0.69}, "atoms_within_3.6_Å_of_the_guest_xyz": "O 0.79 1.52 -0.89; O -1.43 0.81 1.04; O 1.75 -1.22 0.77; O 0.34 -2.77 -0.14; B -1.81 2.08 0.91; B 1.60 -2.53 0.28; O 2.12 0.90 2.21; O -2.10 2.59 -0.35; Si 2.58 -0.64 2.09; Si 1.01 2.60 -2.02"}, "cell 2": {"from_its_crystal_eV": 0.45, "film's_bonds_changed": {"broken": {"Si–O": 1, "B–O": 2}, "made": {"Si–B": 1, "B–O": 1}}, "neighbours_Å": "O 1.92, O 1.94, O 2.15, O 2.35, O 2.38", "guest's_Bader_charge_e": 2.03, "cell's_moment_μB": 1.0, "guest's_Hirshfeld_moment_μB": 0.24, "lowest_empty_level": {"over_the_film's_valence_edge_eV": 5.47, "share_on_the_guest": 0.34}, "atoms_within_3.6_Å_of_the_guest_xyz": "O -1.88 -0.26 0.28; O 0.81 -0.72 1.61; O 1.56 1.40 -0.49; O 0.01 2.04 1.17; O 1.40 -1.38 -1.35; B 0.50 2.37 -0.14; O -0.36 -0.54 -2.98; Si 2.36 -0.95 1.85; Si -2.64 -1.38 1.11; B 2.67 -1.73 -0.84; Si 1.17 -1.12 -2.98; O 2.96 -1.63 0.46; B 2.90 1.70 -0.76; O -1.74 -2.70 1.28; Si -1.15 2.52 2.23"}}}, "+1": {"mean_from_its_crystal_eV": {"r²SCAN": -0.58, "r²SCAN+rVV10": -0.73, "PBEsol": -0.46}, "mean_from_the_free_atom_eV": {"r²SCAN": -4.59, "r²SCAN+rVV10": -4.93, "PBEsol": -5.0, "HSE06": -4.32, "DD-PBE0": -4.33}, "r²SCAN_lowest_sites": {"cell 1": {"from_its_crystal_eV": -0.69, "charge_correction_in_that_eV": 0.49, "film's_bonds_changed": {"broken": {"Si–O": 1, "B–O": 1}, "made": {"Si–B": 1}}, "neighbours_Å": "O 1.85, O 1.88, O 2.20, O 2.22", "guest's_Bader_charge_e": 2.1, "cell's_moment_μB": 0, "lowest_empty_level": {"over_the_film's_valence_edge_eV": 3.9, "share_on_the_guest": 0.75}, "atoms_within_3.6_Å_of_the_guest_xyz": "O 0.52 1.14 -1.36; O -1.64 0.56 0.71; O 1.37 -1.66 0.44; O 1.47 0.49 1.59; B -2.18 1.80 0.61; Si 2.19 -1.02 1.73; B 1.17 -2.98 -0.04; O -0.08 -3.18 -0.49; O -2.43 2.29 -0.65; Si 0.81 2.23 -2.51; O 0.33 2.74 2.07; Si 1.76 2.03 2.24"}, "cell 2": {"from_its_crystal_eV": -0.46, "charge_correction_in_that_eV": 0.48, "film's_bonds_changed": {"broken": {"Si–O": 1, "B–O": 1}, "made": {"Si–B": 1}}, "neighbours_Å": "O 1.87, O 1.92, O 2.28, O 2.38, O 2.42, O 2.48", "guest's_Bader_charge_e": 2.1, "cell's_moment_μB": 0, "lowest_empty_level": {"over_the_film's_valence_edge_eV": 4.6, "share_on_the_guest": 0.76}, "atoms_within_3.6_Å_of_the_guest_xyz": "O 1.19 -1.41 0.28; O -0.85 -0.90 -1.47; O -2.16 0.10 0.72; O 1.14 0.95 -1.86; O 1.31 2.00 0.34; O -0.40 0.05 2.45; B -0.04 -1.65 -2.24; Si 1.56 2.41 -1.26; Si -2.04 0.20 2.38; Si 1.56 -0.46 -2.75; Si -3.40 0.48 -0.35; Si 2.23 -2.65 0.30; Si 0.95 0.10 3.42"}}}, "+2": {"mean_from_its_crystal_eV": {"r²SCAN": 0.6, "r²SCAN+rVV10": 0.39, "PBEsol": 0.98}, "mean_from_the_free_atom_eV": {"r²SCAN": -3.41, "r²SCAN+rVV10": -3.81, "PBEsol": -3.55, "HSE06": -3.62, "DD-PBE0": -4.42}, "r²SCAN_lowest_sites": {"cell 1": {"from_its_crystal_eV": 0.81, "charge_correction_in_that_eV": 1.85, "film's_bonds_changed": "none", "neighbours_Å": "O 2.17, O 2.17, O 2.21, O 2.28, O 2.35", "guest's_Bader_charge_e": 1.63, "cell's_moment_μB": 1.0, "guest's_Hirshfeld_moment_μB": 0.86, "highest_filled_level": {"over_the_film's_valence_edge_eV": 1.32, "share_on_the_guest": 0.84}, "lowest_empty_level": {"over_the_film's_valence_edge_eV": 2.99, "share_on_the_guest": 0.81}, "atoms_within_3.6_Å_of_the_guest_xyz": "O -1.74 1.15 0.59; O 1.40 -0.46 -1.60; O -1.48 -0.95 1.34; O 0.74 -1.86 1.11; O -0.30 1.35 -1.90; B -2.10 0.26 1.59; Si 0.38 0.15 -2.79; Si -0.52 -1.99 2.18; O -0.74 -0.94 -3.04; Si 2.98 -1.01 -1.51; O 3.02 -1.83 -0.13; Si 2.22 -2.63 1.01"}, "cell 2": {"from_its_crystal_eV": 0.39, "charge_correction_in_that_eV": 1.77, "film's_bonds_changed": "none", "neighbours_Å": "O 2.23, O 2.24, O 2.30, O 2.35, O 2.42", "guest's_Bader_charge_e": 1.67, "cell's_moment_μB": 1.0, "guest's_Hirshfeld_moment_μB": 0.86, "highest_filled_level": {"over_the_film's_valence_edge_eV": 1.58, "share_on_the_guest": 0.83}, "lowest_empty_level": {"over_the_film's_valence_edge_eV": 3.03, "share_on_the_guest": 0.83}, "atoms_within_3.6_Å_of_the_guest_xyz": "O -1.47 1.01 1.32; O 0.62 -2.05 0.67; O -1.84 1.03 -0.92; O 0.95 -0.15 2.15; O 0.03 -1.76 -1.65; B -2.38 1.31 0.32; Si -0.06 -2.96 -0.52; Si 1.34 -1.78 2.11; O 1.48 -0.52 -2.89; O -2.32 -1.88 1.51; B 0.83 -1.70 -2.80; B -1.79 1.09 2.73; B -2.57 -2.40 0.28; B 1.53 0.60 3.20"}}}, "+3": {"mean_from_its_crystal_eV": {"r²SCAN": 1.98, "r²SCAN+rVV10": 1.67, "PBEsol": 1.96}, "mean_from_the_free_atom_eV": {"r²SCAN": -2.03, "r²SCAN+rVV10": -2.53, "PBEsol": -2.57, "HSE06": -2.43, "DD-PBE0": -3.46}, "r²SCAN_lowest_sites": {"cell 1": {"from_its_crystal_eV": 2.09, "charge_correction_in_that_eV": 3.92, "film's_bonds_changed": "none", "neighbours_Å": "O 2.13, O 2.17, O 2.22, O 2.23, O 2.23, O 2.25, O 2.34, O 2.43", "guest's_Bader_charge_e": 2.14, "cell's_moment_μB": 0, "lowest_empty_level": {"over_the_film's_valence_edge_eV": 0.97, "share_on_the_guest": 0.81}, "atoms_within_3.6_Å_of_the_guest_xyz": "O -0.07 -0.12 -2.13; O 1.33 1.18 1.25; O -1.11 1.16 1.54; O 1.90 0.65 -0.97; O 0.95 -2.00 -0.29; O -0.87 -1.80 1.03; O -2.10 -0.69 -0.77; O -1.27 1.98 -0.60; B -1.88 1.93 0.63; B 0.00 -2.74 0.42; Si 1.57 -0.08 -2.41; Si 0.22 1.67 2.40; Si -1.71 -0.38 -2.37; Si 2.41 1.79 0.12; Si -2.49 -1.69 0.53; B 1.78 -2.50 -1.36; O 2.08 -1.60 -2.32"}, "cell 2": {"from_its_crystal_eV": 1.87, "charge_correction_in_that_eV": 3.8, "film's_bonds_changed": "none", "neighbours_Å": "O 2.14, O 2.15, O 2.17, O 2.19, O 2.28, O 2.32, O 2.41, O 2.81", "guest's_Bader_charge_e": 2.17, "cell's_moment_μB": 0, "lowest_empty_level": {"over_the_film's_valence_edge_eV": 0.71, "share_on_the_guest": 0.83}, "atoms_within_3.6_Å_of_the_guest_xyz": "O -1.36 -1.28 1.05; O 0.87 -0.89 1.75; O -1.09 1.87 -0.13; O 0.02 1.08 -1.90; O 0.53 -1.59 -1.55; O 1.80 1.16 0.89; O -1.84 -0.85 -1.30; B -1.06 1.89 -1.52; O -1.25 1.28 2.17; Si -0.51 -1.52 2.45; Si 2.18 0.07 2.10; Si -2.64 -1.51 0.02; Si -0.94 -1.77 -2.36; O 2.36 0.09 -2.17; Si 1.57 1.48 -2.39; Si -1.72 2.56 1.28; Si 2.01 -1.48 -2.39; O 2.03 2.57 -1.31"}}}}, "run_times": ["the guest's starting places, by geometry alone, 2 runs: 13 s each on 4 vCPUs (AMD EPYC 9755).", "relaxations with a learned potential, and not DFT, 16 runs (111 atoms): 3 to 27 s each on one shared H100.", "relaxations at each charge, in r²SCAN at the searches' cutoff, in our DFT code, 2 runs (111 atoms): 211 to 212 s each on one H100.", "relaxations at each charge, in r²SCAN at the searches' cutoff, in our DFT code, 5 runs (111 atoms): 143 to 932 s each on 4 vCPUs (AMD EPYC 9755).", "single points in r²SCAN, then r²SCAN+rVV10, then PBEsol, with the search for lower states, in our DFT code, 10 runs (110 to 111 atoms): 58 to 289 s each on 8 vCPUs (AMD EPYC, AMD EPYC 9755).", "single points in HSE06, then DD-PBE0, with the search for lower states, in our DFT code, 2 runs (110 atoms): 16 to 19 s each on one H200.", "relaxations of the film with the guest taken out, in r²SCAN at the searches' cutoff, in our DFT code, 3 runs (110 atoms): 665 to 911 s each on 4 vCPUs (AMD EPYC 9755).", "single points in HSE06, then DD-PBE0, with the search for lower states, in our DFT code, 8 runs (111 atoms): 15 to 45 s each on one H100.", "single points in r²SCAN, with the search for lower states, in our DFT code, 2 runs (110 atoms): 58 to 156 s each on 8 vCPUs (AMD EPYC 9755).", "the free atom in r²SCAN, in our DFT code (1 atoms): 70 s on 8 vCPUs (AMD EPYC).", "the free atom in r²SCAN+rVV10, in our DFT code (1 atoms): 98 s on 8 vCPUs (AMD EPYC).", "the free atom in PBEsol, in our DFT code (1 atoms): 54 s on 8 vCPUs (AMD EPYC).", "the free atom in HSE06, in our DFT code (1 atoms): 101 s on 8 vCPUs (AMD EPYC).", "the free atom in DD-PBE0, in our DFT code (1 atoms): 152 s on 8 vCPUs (AMD EPYC).", "the guest's own crystal, relaxed in r²SCAN, in our DFT code (2 atoms): 36 s on 8 vCPUs (AMD EPYC).", "the guest's own crystal, relaxed in r²SCAN+rVV10, in our DFT code (2 atoms): 35 s on 8 vCPUs (AMD EPYC).", "the guest's own crystal, relaxed in PBEsol, in our DFT code (2 atoms): 18 s on 8 vCPUs (AMD EPYC)."]}